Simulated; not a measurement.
{"step": "Mo(PF2)2(PF3)2* → Mo(PF2)(PF3)2* + PF2*", "face": "Mo(110)", "about": "Part of a network of reactions for the thermal atomic layer deposition of Mo on itself. The slab was cut from the crystal at rev-vdW-DF2's lattice (a = 3.149 Å), and is 6.7 Å thick, with its lowest 50% of atoms held. In rev-vdW-DF2's tests of this slab with Cl, CO and an adatom, a finer k-mesh than the energies' moved an energy of adsorption by up to 0.03 eV (1.5%), a wider cell (where the site was the same) by 0.02 eV (0.8%), and more held layers by 0.02 eV (0.9%), where the percentages are of those energies' mean size. ", "method": "Plane-wave PAW DFT in our DFT code. rev-vdW-DF2 made the structures and vibrations, from starts that learned potentials proposed, and r²SCAN+rVV10, optB88-vdW and RPBE are single points on those structures. optB88-vdW is close kin to rev-vdW-DF2, so their agreement shows little, and RPBE has no dispersion, so it binds large fragments too weakly. A star marks what is adsorbed. Each fragment is alone in its cell on a clean face, where a film that grows is crowded and rough. Energies are electronic, with no zero-point energy unless they say so. The slab is Mo100, with its lowest 50 atoms held, in a cell of 1.75 nm² by 25 Å, with a dipole correction. Its k-mesh is 2×2 shifted for structures and 3×3 for energies, which are extrapolated from a Gaussian smearing of 0.2 eV. Each energy had a search for lower electronic states. rev-vdW-DF2's also tested for a magnet, and the other methods have spin only where it found one. Wavenumbers are with the slab held still, so by the reduced mass the stretch of a bond to one of its atoms is too low, by up to about half where that atom is much the lighter. Reactants and products are each at their lowest found, and apart, from runs that aren't among those timed here. Atoms count as bonded within 1.22 times the sum of their covalent radii plus 0.1 Å, and hollows of different stacking aren't told apart.", "search": "The learned potential PET-MAD began 36 scans and 80 guesses with the bonds half made, and refined the lowest, which it also tried at 24 other places. Another learned potential climbed from 32 copies of the lowest tops. DFT tried 2 of the lowest paths, and a lower one may exist. Moves between sites and conformers are taken to be faster than the step. One calculator jumped between all these structures, which is the likely cause of any warning on its trajectory's energy.", "known_errors": ["Against 15 barriers of small molecules on Ru, Rh, Ir and NiAl, derived from measurements (three are those of functionals that match molecular beams, one of them RPBE), the mean absolute error was 0.41 eV (46% of the mean size) in rev-vdW-DF2, 0.50 (55%) in r²SCAN+rVV10, 0.35 (39%) in optB88-vdW and 0.16 (18%) in RPBE. On average rev-vdW-DF2 put the 7 from the gas 0.56 eV (77%) too low, the 5 splittings on the surface 0.29 eV (31%) too low and the 3 recombinations 0.28 eV (22%) too high. In rev-vdW-DF2, 29 differences between them of over 0.2 eV (0.87 on average) were 58% off, and 86% had the right sign. So rev-vdW-DF2 missed our pass mark (0.2 eV and 25%, with differences under 50% off and 85% right in sign). RPBE met it. Trends between faces are barely tested. No measured case had a halogen, a precursor or a large ligand, or was on Mo or a silicide.", "In all 26 whole reactions that were checked against tabulated enthalpies (of metal halides, carbonyls and RuO₄), all four methods put the way from the gaseous precursor to the film too far uphill, by a mean 1.6 to 1.9 eV a molecule (47% to 57% of the mean size). Their spread doesn't show this error, and how it's shared among the steps is unknown.", "A random 162 steps were searched again on PET-MAD alone, about three times as hard and from another seed. In rev-vdW-DF2 its top was over 0.1 eV lower (about 14% of a typical barrier) in 24, and that much higher in 11. Only 10 of the lower ones were converged saddles that lead to the products, and those were at most 0.5 eV lower.", "As a test of the program alone, VASP made r²SCAN+rVV10 single points on the same structures for 1099 steps of smaller fragments without spin. Its barriers differed from our DFT code's by a mean 0.004 eV (0.6% of their mean size), and by at most 0.03."], "outcome": "The top is a saddle that was converged on DFT's forces, with a negative curvature along its mode. DFT relaxations from its two sides gave the structures before and after it. Those could stop at 0.05 eV/Å, so either may be a shelf and no true minimum.", "top_above_the_reactants_eV": {"rev-vdW-DF2": 0.6, "r²SCAN+rVV10": 0.62, "optB88-vdW": 0.55, "RPBE": 0.59, "range": "0.07 eV, 12% of their mean size (0.07 eV without RPBE)"}, "reaction_energy_eV": {"rev-vdW-DF2": 0.21, "r²SCAN+rVV10": 0.2, "optB88-vdW": 0.23, "RPBE": 0.15, "range": "0.08 eV, 41% of their mean size (0.03 eV without RPBE)", "signs": "agree"}, "rates": {"about": "By transition-state theory, at kT/h over the highest in free energy of the top and the two sides, with no tunnelling, diffusion or count of equivalent paths. Where two fragments meet, a constant is per site, and is to be multiplied by both coverages. The adsorbate's atoms vibrate harmonically on a rigid slab, with imaginary modes and those under 50 cm⁻¹ raised to that, which understates the entropy of what is loosely bound.", "°C": [200, 300, 400], "forward": {"rev-vdW-DF2_zero_point_change_to_the_top_eV": -0.02, "rev-vdW-DF2_prefactor_over_the_top_at_300_°C_per_s": "3.5e+12", "log10_rate_constant_per_s": {"rev-vdW-DF2": [6.4, 7.5, 8.3], "r²SCAN+rVV10": [6.2, 7.3, 8.1], "optB88-vdW": [6.9, 7.9, 8.6], "RPBE": [6.5, 7.6, 8.3], "range": [0.7, 0.6, 0.5], "range_without_RPBE": [0.7, 0.6, 0.5]}}, "backward": {"rev-vdW-DF2_zero_point_change_to_the_top_eV": 0.02, "rev-vdW-DF2_prefactor_over_the_top_at_300_°C_per_s": "7.6e+11", "log10_rate_constant_per_s": {"rev-vdW-DF2": [7.6, 8.3, 8.8], "r²SCAN+rVV10": [7.2, 8.0, 8.6], "optB88-vdW": [8.2, 8.9, 9.3], "RPBE": [7.0, 7.9, 8.5], "range": [1.2, 1.0, 0.8], "range_without_RPBE": [1.0, 0.9, 0.7]}}}, "in_rev-vdW-DF2": {"apart": {"Mo(PF2)2(PF3)2*": "Mo to 4 Mo; P to 3 Mo (×2); F to 1 Mo (×2)", "Mo(PF2)(PF3)2*": "Mo to 4 Mo; P to 1 Mo; F to 1 Mo; P to 4 Mo", "PF2*": "P to 4 Mo"}, "along_the_path": {"before": {"eV_against_the_top_on_the_structures_mesh": -0.06, "parting_Mo1–F12_Å": 2.39, "bonded": "Mo to 4 Mo; F to 1 Mo (×2); P to 3 Mo (×2)"}, "top": {"eV_against_the_top_on_the_structures_mesh": 0.0, "parting_Mo1–F12_Å": 2.89, "bonded": "Mo to 4 Mo; F to 1 Mo (×2); P to 2 Mo; P to 3 Mo"}, "after": {"eV_against_the_top_on_the_structures_mesh": -0.1, "parting_Mo1–F12_Å": 4.13, "bonded": "Mo to 4 Mo; F to 1 Mo (×3); P to 3 Mo (×2)"}}, "at_the_top": {"bonds_to_the_slab_Å": {"Mo1–Mo(s)": [2.62, 2.68, 2.95, 3.07], "F8–Mo(s)": [2.41], "P11–Mo(s)": [2.37, 2.39], "P14–Mo(s)": [2.37, 2.95, 2.97], "F15–Mo(s)": [2.33]}, "own_bonds_Å": {"Mo1–P3": 2.42, "F2–P3": 1.57, "P3–F4": 1.58, "P3–F5": 1.58, "Mo1–P7": 2.33, "F6–P7": 1.58, "P7–F8": 1.67, "P7–F9": 1.59, "F10–P11": 1.62, "P11–F12": 1.65, "Mo1–P14": 2.33, "F13–P14": 1.62, "P14–F15": 1.74}, "bader_charge_e": -1.36, "bader_charges_e": {"Mo1": 0.41, "F2": -0.79, "P3": 2.28, "F4": -0.8, "F5": -0.79, "F6": -0.79, "P7": 2.07, "F8": -0.82, "F9": -0.79, "F10": -0.8, "P11": 1.0, "F12": -0.81, "F13": -0.79, "P14": 0.84, "F15": -0.79}, "work_function_eV": {"clean": 4.84, "with_it": 5.35}, "d_band_centre_of_the_bonded_atoms_when_clean_eV": -0.2, "largest_move_of_a_slab_atom_Å": 0.11, "wavenumbers_cm-1": "43i 18 27 43 46 54 65 82 89 98 109 113 133 135 153 159 165 166 180 196 200 219 244 261 270 285 329 336 343 349 355 385 393 469 481 508 561 635 725 745 784 803 815 833 842", "structure_Å": "Mo1 0.00 0.00 2.10; F2 -0.77 0.81 5.42; P3 -0.08 1.34 4.11; F4 -0.77 2.76 4.07; F5 1.30 1.77 4.73; F6 1.49 -2.65 3.80; P7 0.16 -2.07 3.17; F8 -0.25 -3.51 2.43; F9 -0.81 -2.37 4.39; F10 5.02 0.33 3.13; P11 3.93 0.05 1.98; F12 2.71 -0.15 3.08; F13 -3.06 0.91 3.43; P14 -2.32 0.22 2.17; F15 -3.37 -1.15 2.34; Mo(s) -1.03 -1.31 0.00; Mo(s) -1.93 1.32 0.11; Mo(s) 1.68 -1.28 0.05; Mo(s) 0.81 1.36 0.01; Mo(s) -0.11 -3.84 0.05; Mo(s) 4.42 -1.32 0.09; Mo(s) 3.50 1.38 0.06; Mo(s) -3.76 -1.27 0.04"}}, "notes": ["Whatever has over nine atoms other than H is in a wider cell than the rest. Each energy is taken against its own cell's clean slab."], "run_times": ["a search for a fragment's poses with the learned potential PET-MAD (115 atoms): 1,820 s on 16 vCPUs (AMD EPYC).", "a search for a step's saddles with the learned potential PET-MAD (115 atoms): 4,912 s on 16 vCPUs (AMD EPYC).", "rev-vdW-DF2 search for a saddle and its ends in our DFT code, with the learned potential PET-MAD choosing the steps, 2 runs (115 atoms): 1,025 to 2,267 s each on 16 vCPUs (AMD EPYC).", "rev-vdW-DF2 relaxation of a slab in our DFT code (100 atoms): 112 s on 16 vCPUs (AMD EPYC).", "rev-vdW-DF2 single point on a slab in our DFT code, with a search for lower electronic states, 2 runs (100 atoms): 64 to 610 s each on 16 vCPUs (AMD EPYC).", "r²SCAN+rVV10 single point on a slab in our DFT code, with a search for lower electronic states, 2 runs (100 to 115 atoms): 253 to 483 s each on 16 vCPUs (AMD EPYC).", "optB88-vdW single point on a slab in our DFT code, with a search for lower electronic states, 2 runs (100 to 115 atoms): 78 to 170 s each on 16 vCPUs (AMD EPYC).", "RPBE single point on a slab in our DFT code, with a search for lower electronic states, 2 runs (100 to 115 atoms): 63 to 106 s each on 16 vCPUs (AMD EPYC).", "searches for saddles and their ends with a learned potential, and not DFT (115 atoms): 36 s on one shared H100.", "a run of our DFT code that needed more memory (115 atoms): 954 s on 16 vCPUs (AMD EPYC).", "rev-vdW-DF2 single point on a slab in our DFT code, with a search for lower electronic states (115 atoms): 408 s on 32 vCPUs (AMD EPYC).", "rev-vdW-DF2 force constants of an adsorbate by finite differences in our DFT code, 3 runs (115 atoms): 1,393 to 1,509 s each on 16 vCPUs (AMD EPYC)."]}